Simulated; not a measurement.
{"material": "Hf0.5Zr0.5O2 with Ca on 3.12% of the cation sites and W on 3.12% of the cation sites, stress-free", "wanted": "its permittivity, stiffness and piezoelectric constants", "series": ["Hf0.5Zr0.5O2 with 1 X on cation sites and 1 W on cation sites, in a cell of 32 formula units, stress-free: the element X changes", "Fluorite oxides with 1 Ca on cation sites and 1 W on cation sites, in a cell of 32 formula units, stress-free: the host changes", "Hf0.5Zr0.5O2 with n Ca on cation sites and n W on cation sites, in a cell of 32 formula units, stress-free: the number n changes"], "method": "Plane-wave PAW DFT in our DFT code, at 0 K, in a neutral periodic cell of 32 formula units, Hf15Zr15CaWO64, with a smooth cutoff centred at 570 eV (510 in HSE06). Structures were searched with the learned potential PET-MAD, and relaxed on the forces of r²SCAN+rVV10. The cations are in one fixed quasi-random arrangement. The search for the tetragonal phase leans against forms in which Hf and Zr lose their eighth bond, so such a form can lie lower. The cell's edges are relaxed and its angles held, but for the monoclinic one. Values in r²SCAN, PBEsol, LDA and HSE06 are each relaxed again in that functional, on its own lattice. Gaps are between the last filled and the first empty level on four k-points that include Γ, after a search for lower electronic states. Optical permittivities and Born charges are by perturbation theory, on k-points that our DFT code refines. The ions' harmonic response, the stiffness and the Berry phases are by finite differences on the k-point (¼, ¼, ¼), and in HSE06 on those four points.", "definitions": "Permittivities are relative and at fixed strain, stiffnesses are at fixed field, and piezoelectric constants are the proper ones. All are those of one domain, with no part from moving walls, hopping defects or a change of phase. Axes 1, 2 and 3 are x, y and z, which lie along or near each cell's a, b and c. In the polar phase a is the long axis, and c points along the polarisation as counted from the fluorite structure. The tetragonal phase has a cell like the fluorite's, and its fourfold axis is that of its largest shift, which is usually a. d33f is along c, with the plane across it clamped. A mean is a third of the trace. The effective polar frequency is that at which one vibration with all the Born charges' strength would give the ions' part of the permittivity. The shifts are means along axis 3, for a field or a strain along it, and linearity is tested only there. Coordinations are Hoppe's effective ones.", "known_errors": ["Mean errors of r²SCAN+rVV10 against measurements at room temperature, with marks that were set beforehand: monoclinic and polar fluorites' static permittivity, 17% on 4 values (mark 25%); bulk yttria-stabilised zirconia's static permittivity, 21% on 4 values (mark 20%) and 44% on 1 change with doping, which misses; doped tetragonal and cubic films' static permittivity, 41% on 6 values (mark 25%), which misses; yttria-stabilised zirconia's optical permittivity, 9% on 1 value (mark 10%).", "For HfO2 and its alloys alone, the sizes were off by these amounts: static permittivity −31 to +145% (8 values).", "For ZrO2 and its alloys alone, the sizes were off by these amounts: static permittivity −11 to +27% (6 values); optical permittivity +9% (1 value).", "Laboratories differ by up to about half on these permittivities. Stiffnesses, piezoelectric constants, strained films and uncompensated vacancies weren't checked against measurements.", "Against denser k-meshes, in one or two doped cells, the semilocal permittivities, stiffnesses and e33 moved by 0.2% at most, and the shears' e by under 2%, but the one k-point splits tetragonal HfO2's two equal principal values by up to 6%.", "In 16 polar cells VASP, along our DFT code's patterns of shifts, differed on average by 2.9% in the ions' part of ε33, 3.7% in e33 and 0.6% in C33.", "In 3 doped hafnias, the standard deviation between two or three quasi-random arrangements was 0 to 2% in the monoclinic phase's mean static permittivity, 1 to 5% in the polar one's, 18 to 39% in the tetragonal one's and 7 to 43% in e33.", "In 5 doped zirconias, the standard deviation between two or three quasi-random arrangements was 0 to 1% in the monoclinic phase's mean static permittivity, 1 to 10% in the polar one's, 2 to 7% in the tetragonal one's and 3 to 32% in e33."], "doubts": ["Some of these results are doubtful; see the notes after them."], "phases": {"polar orthorhombic (Pca2₁)": {"mean_static_permittivity": {"r²SCAN+rVV10": 23.6, "r²SCAN": 24.6, "PBEsol": 25.0, "LDA": 23.3, "HSE06": 23.8}, "static_permittivity_11_22_33": {"r²SCAN+rVV10": [20.7, 25.4, 24.8], "r²SCAN": [21.2, 26.7, 26.1], "PBEsol": [22.0, 27.4, 25.7], "LDA": [20.7, 25.5, 23.8], "HSE06": [20.3, 25.6, 25.3]}, "mean_optical_permittivity": {"r²SCAN+rVV10": 4.93, "r²SCAN": 4.9, "PBEsol": 5.37, "LDA": 5.38, "HSE06": 4.56}, "e33_C_per_m2": {"r²SCAN+rVV10": -1.6, "r²SCAN": -1.54, "PBEsol": -1.49, "LDA": -1.63, "HSE06": -1.52}, "e31_C_per_m2": {"r²SCAN+rVV10": -2.0, "r²SCAN": -2.48, "PBEsol": -1.9, "LDA": -1.45, "HSE06": -2.6}, "e32_C_per_m2": {"r²SCAN+rVV10": -1.71, "r²SCAN": -1.79, "PBEsol": -1.62, "LDA": -1.52, "HSE06": -1.74}, "e15_C_per_m2": {"r²SCAN+rVV10": -0.29, "r²SCAN": -0.38, "PBEsol": -0.28, "LDA": -0.19, "HSE06": -0.41}, "e24_C_per_m2": {"r²SCAN+rVV10": 0.67, "r²SCAN": 0.66, "PBEsol": 0.71, "LDA": 0.74, "HSE06": 0.56}, "d33_pm_per_V": {"r²SCAN+rVV10": -2.4, "r²SCAN": -1.9, "PBEsol": -2.2, "LDA": -3.0, "HSE06": -1.8}, "d31_pm_per_V": {"r²SCAN+rVV10": -4.0, "r²SCAN": -6.4, "PBEsol": -3.9, "LDA": -1.9, "HSE06": -7.3}, "d32_pm_per_V": {"r²SCAN+rVV10": -2.2, "r²SCAN": -2.0, "PBEsol": -2.2, "LDA": -2.1, "HSE06": -1.7}, "d15_pm_per_V": {"r²SCAN+rVV10": -3.3, "r²SCAN": -4.7, "PBEsol": -3.4, "LDA": -2.0, "HSE06": -5.2}, "d24_pm_per_V": {"r²SCAN+rVV10": 7.6, "r²SCAN": 7.5, "PBEsol": 8.6, "LDA": 8.4, "HSE06": 6.2}, "d33f_pm_per_V": {"r²SCAN+rVV10": -4.29, "r²SCAN": -4.12, "PBEsol": -4.14, "LDA": -4.39, "HSE06": -3.98}, "C11_C22_C33_GPa": {"r²SCAN+rVV10": [359, 388, 374], "r²SCAN": [321, 384, 375], "PBEsol": [348, 373, 360], "LDA": [394, 393, 373], "HSE06": [310, 393, 384]}, "C23_C13_C12_GPa": {"r²SCAN+rVV10": [125, 104, 139], "r²SCAN": [123, 90, 122], "PBEsol": [124, 105, 137], "LDA": [133, 125, 160], "HSE06": [124, 84, 118]}, "C44_C55_C66_GPa": {"r²SCAN+rVV10": [90, 89, 128], "r²SCAN": [88, 80, 121], "PBEsol": [83, 83, 121], "LDA": [88, 93, 132], "HSE06": [90, 78, 121]}, "Hill_bulk_and_shear_moduli_GPa": {"r²SCAN+rVV10": [206, 110], "r²SCAN": [193, 105], "PBEsol": [201, 103], "LDA": [221, 111], "HSE06": [191, 106]}, "gap_eV": {"r²SCAN+rVV10": 2.86, "r²SCAN": 2.9, "PBEsol": 2.5, "LDA": 2.46, "HSE06": 4.08}, "lattice_constants_A": {"r²SCAN+rVV10": [5.255, 5.043, 5.07], "r²SCAN": [5.274, 5.055, 5.086], "PBEsol": [5.247, 5.038, 5.064], "LDA": [5.199, 5.0, 5.02], "HSE06": [5.266, 5.05, 5.08]}, "what_explains_them_in_r²SCAN+rVV10": {"volume_per_cation_site_A3": 33.59, "density_g_per_cm3": 8.177, "by_element": {"Ca": {"coordination": 6.8, "bond_A": 2.296, "bader_charge_e": 1.58, "mean_born_charge_e": 2.58, "shift_against_O_pm_per_MV_per_cm": 0.82, "shift_against_O_pm_per_percent_of_strain": -1.69}, "Hf": {"coordination": 6.7, "bond_A": 2.131, "bader_charge_e": 2.73, "mean_born_charge_e": 5.27, "shift_against_O_pm_per_MV_per_cm": 0.8, "shift_against_O_pm_per_percent_of_strain": -1.15}, "Zr": {"coordination": 6.7, "bond_A": 2.141, "bader_charge_e": 2.69, "mean_born_charge_e": 5.33, "shift_against_O_pm_per_MV_per_cm": 0.82, "shift_against_O_pm_per_percent_of_strain": -1.11}, "W": {"coordination": 6.3, "bond_A": 1.971, "bader_charge_e": 3.14, "mean_born_charge_e": 6.71, "shift_against_O_pm_per_MV_per_cm": 0.72, "shift_against_O_pm_per_percent_of_strain": -1.28}, "O": {"coordination": 3.3, "bond_A": 2.128, "bader_charge_e": -1.34, "mean_born_charge_e": -2.63}}, "largest_shear_stress_that_the_held_shape_leaves_GPa": 0.4, "anions'_mean_polar_shift_A": 0.284, "effective_polar_frequency_per_cm": 304, "ions'_part_of_the_permittivity_33": {"linear": 20.0, "between fields of ±1 MV/cm": 20.0}, "with_the_ions_clamped": {"e33_C_per_m2": 0.63, "C33_GPa": 436}, "ions'_part_of_e33_C_per_m2": {"linear": -2.23, "between strains of ±0.5%": -2.24}}}, "tetragonal (P4₂/nmc)": {"mean_static_permittivity": {"r²SCAN+rVV10": 52.7, "PBEsol": 53.5, "LDA": 46.4}, "static_permittivity's_principal_values": {"r²SCAN+rVV10": [19.9, 61.4, 76.8], "PBEsol": [21.4, 59.6, 79.4], "LDA": [21.8, 51.8, 65.5]}, "mean_optical_permittivity": {"r²SCAN+rVV10": 4.93, "PBEsol": 5.38, "LDA": 5.41}, "Hill_bulk_and_shear_moduli_GPa": {"r²SCAN+rVV10": [193, 55]}, "gap_eV": {"r²SCAN+rVV10": 3.25, "PBEsol": 2.87, "LDA": 2.76}, "lattice_constants_A": {"r²SCAN+rVV10": [5.193, 5.08, 5.07], "PBEsol": [5.177, 5.075, 5.063], "LDA": [5.112, 5.033, 5.022]}, "share_of_Hf_and_Zr_with_eight_bonds_of_those_that_vacancies_allow": {"r²SCAN+rVV10": 0.97, "PBEsol": 0.97, "LDA": 0.97}, "no_value": {"r²SCAN": "It distorted past our own limits for counting it as that phase. It ended 0.28 Å rms from the pure tetragonal phase, with 1 atom over 0.7 Å from its sites, and 37% of the way to the polar phase.", "HSE06": "It relaxed to a structure nearer to the polar phase. It ended 0.13 Å rms from the pure polar phase, with 0 atoms over 0.7 Å from its sites, and 15% of the way to the Pbcn phase."}, "what_explains_them_in_r²SCAN+rVV10": {"volume_per_cation_site_A3": 33.44, "density_g_per_cm3": 8.215, "by_element": {"Ca": {"coordination": 7.7, "bond_A": 2.342, "bader_charge_e": 1.59, "mean_born_charge_e": 2.51, "shift_against_O_pm_per_MV_per_cm": 12.28}, "Hf": {"coordination": 6.6, "bond_A": 2.138, "bader_charge_e": 2.74, "mean_born_charge_e": 5.33, "shift_against_O_pm_per_MV_per_cm": 8.23}, "Zr": {"coordination": 6.6, "bond_A": 2.149, "bader_charge_e": 2.7, "mean_born_charge_e": 5.4, "shift_against_O_pm_per_MV_per_cm": 8.43}, "W": {"coordination": 4.2, "bond_A": 1.828, "bader_charge_e": 3.08, "mean_born_charge_e": 6.15, "shift_against_O_pm_per_MV_per_cm": -0.19}, "O": {"coordination": 3.2, "bond_A": 2.128, "bader_charge_e": -1.35, "mean_born_charge_e": -2.65}}, "largest_shear_stress_that_the_held_shape_leaves_GPa": 0.4, "anions'_mean_tetragonal_shift_along_a_b_c_A": [0.26, 0.06, 0.01], "effective_polar_frequency_per_cm": 190, "ions'_part_of_the_permittivity_33": {"linear": 65.9, "between fields of ±1 MV/cm": 191.5}}}, "monoclinic (P2₁/c)": {"mean_static_permittivity": {"r²SCAN+rVV10": 19.1, "r²SCAN": 19.5, "PBEsol": 20.0, "LDA": 19.0, "HSE06": 18.7}, "static_permittivity's_principal_values": {"r²SCAN+rVV10": [15.5, 20.1, 21.7], "r²SCAN": [15.9, 20.4, 22.1], "PBEsol": [16.3, 20.9, 22.8], "LDA": [15.4, 19.8, 21.7], "HSE06": [15.5, 19.4, 21.2]}, "mean_optical_permittivity": {"r²SCAN+rVV10": 4.79, "r²SCAN": 4.74, "PBEsol": 5.19, "LDA": 5.21, "HSE06": 4.41}, "Hill_bulk_and_shear_moduli_GPa": {"r²SCAN+rVV10": [170, 96]}, "gap_eV": {"r²SCAN+rVV10": 2.74, "r²SCAN": 2.71, "PBEsol": 2.35, "LDA": 2.36, "HSE06": 3.83}, "lattice_constants_A": {"r²SCAN+rVV10": [5.266, 5.112, 5.211], "r²SCAN": [5.311, 5.139, 5.205], "PBEsol": [5.28, 5.117, 5.196], "LDA": [5.22, 5.07, 5.164], "HSE06": [5.317, 5.145, 5.186]}, "what_explains_them_in_r²SCAN+rVV10": {"angles_deg": [90.0, 90.0, 99.1], "volume_per_cation_site_A3": 34.63, "density_g_per_cm3": 7.932, "by_element": {"Ca": {"coordination": 6.8, "bond_A": 2.285, "bader_charge_e": 1.57, "mean_born_charge_e": 2.54, "shift_against_O_pm_per_MV_per_cm": 0.43}, "Hf": {"coordination": 6.7, "bond_A": 2.127, "bader_charge_e": 2.72, "mean_born_charge_e": 5.2, "shift_against_O_pm_per_MV_per_cm": 0.55}, "Zr": {"coordination": 6.7, "bond_A": 2.138, "bader_charge_e": 2.68, "mean_born_charge_e": 5.26, "shift_against_O_pm_per_MV_per_cm": 0.55}, "W": {"coordination": 6.3, "bond_A": 1.973, "bader_charge_e": 3.14, "mean_born_charge_e": 6.76, "shift_against_O_pm_per_MV_per_cm": 0.55}, "O": {"coordination": 3.4, "bond_A": 2.128, "bader_charge_e": -1.34, "mean_born_charge_e": -2.6}}, "largest_shear_stress_that_the_held_shape_leaves_GPa": 0.4, "effective_polar_frequency_per_cm": 342, "ions'_part_of_the_permittivity_33": {"linear": 15.2, "between fields of ±1 MV/cm": 15.2}}}}, "changes": {"from": "Hf0.5Zr0.5O2, stress-free", "the polar phase's mean static permittivity": {"r²SCAN+rVV10": 0.7, "r²SCAN": 1.0, "PBEsol": 0.8, "LDA": 0.6, "HSE06": 1.1, "methods_agree_on_the_sign": "yes"}, "the polar phase's e33, in C/m²": {"r²SCAN+rVV10": -0.08, "r²SCAN": -0.17, "PBEsol": -0.05, "LDA": -0.02, "HSE06": -0.17, "methods_agree_on_the_sign": "yes"}, "the polar phase's d33 with its plane clamped, in pm/V": {"r²SCAN+rVV10": -0.41, "r²SCAN": -0.64, "PBEsol": -0.32, "LDA": -0.23, "HSE06": -0.66, "methods_agree_on_the_sign": "yes"}, "the tetragonal phase's mean static permittivity": {"r²SCAN+rVV10": -7.5, "PBEsol": -9.9, "LDA": 0.2, "methods_agree_on_the_sign": "too close to tell"}, "the monoclinic phase's mean static permittivity": {"r²SCAN+rVV10": 0.6, "r²SCAN": 0.7, "PBEsol": 0.6, "LDA": 0.5, "HSE06": 0.6, "methods_agree_on_the_sign": "yes"}}, "r²SCAN+rVV10_structure_of_the_polar_phase": {"cell_A": [[10.51, 0.0, 0.0], [0.0, 10.087, 0.0], [0.0, 0.0, 10.14]], "fractional_positions": {"Ca": "0.9875 0.9922 0.9990", "Hf": "0.9821 0.9905 0.5010; 0.0147 0.7621 0.2499; 0.9855 0.4905 0.4982; 0.0190 0.2543 0.7458; 0.7331 0.7591 0.5001; 0.7350 0.2571 0.4976; 0.5114 0.7592 0.7460; 0.5155 0.7605 0.2494; 0.4830 0.4927 0.0009; 0.4821 0.4958 0.4973; 0.5164 0.2575 0.7523; 0.2651 0.9898 0.2484; 0.2335 0.7596 0.9998; 0.2315 0.7593 0.4978; 0.2319 0.2584 0.0022", "Zr": "0.0170 0.7601 0.7500; 0.9868 0.4920 0.0005; 0.0174 0.2560 0.2474; 0.7675 0.9891 0.7513; 0.7669 0.9920 0.2521; 0.7385 0.7623 0.0079; 0.7654 0.4927 0.2490; 0.7320 0.2547 0.0039; 0.4848 0.9906 0.9993; 0.4840 0.9938 0.5006; 0.5130 0.2600 0.2514; 0.2641 0.9889 0.7525; 0.2669 0.4894 0.7497; 0.2643 0.4939 0.2499; 0.2357 0.2572 0.4983", "W": "0.7683 0.4883 0.7503", "O": "0.8632 0.8421 0.8686; 0.8819 0.8532 0.6229; 0.8674 0.8553 0.3789; 0.8729 0.8451 0.1336; 0.9270 0.5780 0.8053; 0.8108 0.5843 0.5810; 0.9319 0.5925 0.3241; 0.8159 0.5869 0.0649; 0.8549 0.3618 0.8666; 0.8837 0.3585 0.6270; 0.8641 0.3579 0.3760; 0.8842 0.3576 0.1220; 0.9270 0.0939 0.8031; 0.8125 0.0873 0.5633; 0.9344 0.0899 0.3229; 0.8084 0.0950 0.0798; 0.6168 0.8813 0.8742; 0.6326 0.8927 0.6247; 0.6160 0.8919 0.3768; 0.6299 0.8977 0.1264; 0.6887 0.6383 0.8060; 0.5655 0.6610 0.5678; 0.6838 0.6608 0.3209; 0.5691 0.6588 0.0705; 0.6212 0.4018 0.8699; 0.6465 0.3989 0.6323; 0.6148 0.3956 0.3796; 0.6307 0.3951 0.1254; 0.6783 0.1566 0.8240; 0.5658 0.1657 0.5713; 0.6811 0.1620 0.3222; 0.5606 0.1638 0.0679; 0.3687 0.8518 0.8741; 0.3823 0.8537 0.6243; 0.3652 0.8555 0.3743; 0.3857 0.8549 0.1241; 0.4362 0.5911 0.8202; 0.3158 0.5918 0.5692; 0.4340 0.5923 0.3202; 0.3191 0.5917 0.0685; 0.3698 0.3545 0.8745; 0.3909 0.3582 0.6239; 0.3656 0.3587 0.3746; 0.3814 0.3563 0.1241; 0.4342 0.0880 0.8164; 0.3159 0.0889 0.5692; 0.4340 0.0893 0.3198; 0.3157 0.0874 0.0678; 0.1258 0.8855 0.8690; 0.1311 0.8934 0.6228; 0.1150 0.8963 0.3760; 0.1413 0.8834 0.1318; 0.1779 0.6496 0.8240; 0.0649 0.6588 0.5680; 0.1816 0.6606 0.3214; 0.0629 0.6612 0.0681; 0.1133 0.3889 0.8744; 0.1356 0.3938 0.6233; 0.1150 0.3947 0.3749; 0.1345 0.4040 0.1236; 0.1835 0.1589 0.8203; 0.0656 0.1610 0.5679; 0.1865 0.1595 0.3204; 0.0734 0.1729 0.0765"}}, "notes_on_the_results": {"doubts": ["The tetragonal phase's ions don't respond linearly to fields of ±1 MV/cm in r²SCAN+rVV10, so its linear values may hold only for much smaller ones."]}, "run_times": ["one phase's search with PET-MAD, and its r²SCAN+rVV10 relaxations in our DFT code, 6 runs (96 atoms): 154 to 977 s each on 8 vCPUs (AMD EPYC, Intel Xeon).", "r²SCAN+rVV10 relaxations and responses to fields and strains, for 3 phases, in our DFT code (96 atoms): 4,130 s on 16 vCPUs (Intel Xeon).", "the phases relaxed again in r²SCAN, in our DFT code, with steps from PET-MAD (96 atoms): 294 s on 8 vCPUs (AMD EPYC).", "r²SCAN relaxations and responses to fields and strains, for 2 phases, in our DFT code (96 atoms): 1,301 s on 16 vCPUs (AMD EPYC).", "the phases relaxed again in PBEsol, in our DFT code, with steps from PET-MAD (96 atoms): 130 s on 8 vCPUs (AMD EPYC).", "PBEsol relaxations and responses to fields and strains, for 3 phases, in our DFT code (96 atoms): 1,324 s on 16 vCPUs (AMD EPYC).", "the phases relaxed again in LDA, in our DFT code, with steps from PET-MAD (96 atoms): 173 s on 8 vCPUs (AMD EPYC).", "LDA relaxations and responses to fields and strains, for 3 phases, in our DFT code (96 atoms): 1,335 s on 16 vCPUs (Intel Xeon).", "HSE06 relaxations and responses to fields and strains, for 3 phases, in our DFT code (96 atoms): 475 s on one H100."]}